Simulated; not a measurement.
{"formula": "Sc3AsSe2", "space_group": "Immm", "property": "Raman spectrum", "method": {"name": "harmonic modes at Γ, from force constants by perturbation theory in r²SCAN", "program": "The DFT code, with our own scripts for the modes and their symmetries", "known_error": "In our tests on 8 metals, half of 23 measured Raman lines were met within 2.1%, but three were 13 to 15% off."}, "notes": ["Only a few kinds of bond are examined in naming a mode's motion, so it may also stretch others.", "The lines' areas aren't calculated.", "The k-points can move a metal's low modes far: in our tests a denser mesh raised one by half in one metal, and made a large imaginary one real in another."], "caution": "Some of these results are doubtful; see the notes after them.", "values": {"lines_allowed_by_symmetry": 6, "strongest_line_cm-1": null, "strongest_line_percent_of_area": null, "strongest_line_efficiency_1e-9_per_cm_per_sr": null, "total_efficiency_1e-9_per_cm_per_sr": null, "lines": [{"frequency_cm-1": 102, "symmetry": "B3g", "kinetic_energy_and_motion": "Se 58%, Sc 42%"}, {"frequency_cm-1": 140, "symmetry": "B2g", "kinetic_energy_and_motion": "Se 77%, Sc 23%"}, {"frequency_cm-1": 156, "symmetry": "Ag", "kinetic_energy_and_motion": "Se 76%, Sc 24%"}, {"frequency_cm-1": 190, "symmetry": "B2g", "kinetic_energy_and_motion": "Sc 77%, Se 23%; stretches Sc–Se"}, {"frequency_cm-1": 204, "symmetry": "Ag", "kinetic_energy_and_motion": "Sc 76%, Se 24%; stretches Sc–Se"}, {"frequency_cm-1": 233, "symmetry": "B3g", "kinetic_energy_and_motion": "Sc 58%, Se 42%; stretches Sc–Se"}], "optical_modes_by_where_symmetry_allows_them": {"Raman": "2Ag + 2B2g + 2B3g", "infrared": "3B1u + 3B2u + 3B3u"}}, "structure": {"cell": {"a": 3.866, "b": 5.447, "c": 11.658}, "sites": [["Sc", "2a", 0, 0, 0], ["Sc", "4i", 0, 0, 0.3431], ["As", "2d", 0.5, 0, 0.5], ["Se", "4j", 0.5, 0, 0.1691]], "relaxed_in": "r²SCAN", "starting_structure": "a calculated one from the Alexandria database"}, "ground_state": {"method": "r²SCAN", "program": "dft", "energy_above_hull_meV_per_atom": 6, "magnetic_order": "none"}, "notes_on_the_results": {"notes": ["In r²SCAN the crystal has no gap, so any laser would be in resonance.", "A separate calculation of its harmonic spectrum, by frozen waves, found no imaginary mode at its own wavevectors."]}, "run_times": {"this_property": ["r²SCAN DFPT Γ-point phonons with their ground state (6 atoms, 960 k-points): 11 min on 16 vCPUs (Intel Xeon)."]}}